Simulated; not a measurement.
{"formula": "MnCoSb", "space_group": "P4/nmm", "property": "Bader charges", "method": {"name": "r²SCAN, with Bader's analysis of the density", "program": "our DFT code", "known_error": "In our tests on over 100 crystals, our DFT code's and VASP's mean charges of an element differed by 0.01 e in the median, and by about 0.3 e at most, in perchlorates, where our DFT code's match a calculation with all the electrons."}, "notes": ["A Bader charge is not an oxidation state: in a salt it's usually smaller, and in an alloy it also counts how the atoms share the space.", "Our own script averages the atoms' charges, and gives any maximum of the density on a bond between two like atoms of a non-metal or metalloid to those atoms.", "Electrons between the atoms, as in an electride, count as an atom's unless the density has a maximum there.", "The values leave out spin–orbit coupling.", "The remaining notes are on the crystal's structure and ground state.", "r²SCAN puts the magnetic metals Cr, Fe and Co too low in energy beside many of their compounds, so one that has been made can seem unstable, most of all where that element is among its competing phases.", "r²SCAN can give a metal moments that are too large, or that the real one lacks, and can choose the wrong order.", "r²SCAN's large moments on Mn made several metals' volumes over 5% too large in our tests."], "structure": {"origin_choice": 2, "cell": {"a": 4.102, "c": 5.971}, "sites": [["Mn", "2c", 0.25, 0.25, 0.2533], ["Co", "2a", 0.75, 0.25, 0], ["Sb", "2c", 0.25, 0.25, 0.7317]], "relaxed_in": "r²SCAN", "starting_structure": "a calculated one from the Open Quantum Materials Database"}, "values": {"mean_charges_e": {"Mn": 0.66, "Co": -0.32, "Sb": -0.34}, "mean_basin_volumes_Å3": {"Mn": 12.8, "Co": 12.6, "Sb": 24.8}}, "ground_state": {"method": "r²SCAN", "program": "our DFT code", "energy_above_hull_meV_per_atom": 17, "magnetic_order": "ferromagnetic"}, "notes_on_the_results": {"notes": ["The remaining notes are on the crystal's structure and ground state.", "The crystal lies 17 meV per atom above another structure of this formula, one from the Materials Project in space group Fm-3m."]}, "run_times": {"this_property": ["Our DFT code, r²SCAN single point with Bader charges (6 atoms, 864 k-points, spin-polarised): 1.9 min on 4 vCPUs (Intel Xeon)."]}}